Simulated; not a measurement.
{"formula": "CrN", "space_group": "Fm-3m", "property": "the elastic constants, and the bulk, shear and Young's moduli, in a hybrid", "method": {"name": "small strains in a hybrid, starting from the crystal as relaxed in r²SCANh", "program": "dft", "run_in": "r²SCANh", "as_run": ["The DFT code strained the relaxed crystal in r²SCANh. Its stresses aren't corrected for its coarse k-mesh, since r²SCAN may not hold this insulator's state."], "in_general": "The crystal is strained slightly along each independent direction, in the hybrid that relaxed it and its own magnetic order. Each cell's atoms are relaxed on a coarse k-mesh, and r²SCAN's change of stress on a fine one corrects for that, except in a magnetic or correlated insulator, or where a strain nearly closes r²SCAN's gap. The moduli are Hill's means at 0 K. The DFT code relaxes the crystal and each strained cell's atoms, and gives the stresses. Our own scripts combine them and fit the constants."}, "notes": ["The DFT code strained the relaxed crystal in r²SCANh. Its stresses aren't corrected for its coarse k-mesh, since r²SCAN may not hold this insulator's state."], "values": {"bulk_modulus_in_GPa": 276, "shear_modulus_in_GPa": 209, "Young's_modulus_in_GPa": 500}, "structure": {"cell": {"a": 4.146}, "sites": [["Cr", "4a", 0, 0, 0], ["N", "4b", 0.5, 0.5, 0.5]], "relaxed_in": "r²SCANh", "starting_structure": "a measured one from the Crystallography Open Database"}, "notes_on_the_results": {"notes": ["Elastic constants in GPa (atoms relaxed under strains of about 1%, averaged over magnetic domains): C₁₁ = 634, C₁₂ = 97.3, C₄₄ = 176.", "A polycrystal, by Hill's mean: bulk modulus 276 GPa, shear modulus 209 GPa, Young's modulus 500 GPa, Poisson's ratio 0.20."]}, "run_times": {"this_calculation": ["r²SCANh relaxation in a fixed cell for the elastic constants, 7 runs (8 atoms, 108 k-points, spin-polarised): from 81 s (2 steps) to 6.1 min (5 steps) on 16 vCPUs, summing to 25 min."]}}